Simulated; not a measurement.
{"formula": "AlWO4", "space_group": "C2/m", "property": "point defect", "of": {"defect": "Cl on O's site", "site": ["O", "4i", 0.0978, 0, 0.8001]}, "method": {"name": "DD-RSH-CAM supercell at one k-point, with the atoms held where r²SCAN left them after a search in PBEsol, and corrected for its size", "program": "VASP 6.6.1, with our DFT code for the band gap and the permittivities, and pydefect 0.10.1 for the correction", "known_error": "Seventeen donors' levels were 0.19 eV from measured ones on average, but the six deeper than 0.1 eV were 0.4 off and the worst 1.7."}, "notes": ["Only the nearest neighbours are listed, so longer bonds may be left out.", "The remaining notes are on the crystal's structure and ground state.", "The gap in r²SCAN is typically 20 to 30% too narrow, by our tests."], "values": {"host_band_gap_eV": 2.97, "stable_charges": [1, 0], "further_charges_may_be_stable": true, "transition_levels": [{"charges": "+1/0", "above_valence_band_eV": 2.07, "below_conduction_band_eV": 0.9}]}, "structure": {"cell": {"a": 9.112, "b": 5.72, "c": 4.56, "beta": 92.32}, "sites": [["Al", "4i", 0.2395, 0, 0.511], ["W", "4g", 0, 0.2721, 0], ["O", "4i", 0.0978, 0, 0.8001], ["O", "4i", 0.3851, 0, 0.2226], ["O", "8j", 0.1503, 0.2539, 0.3021]], "relaxed_in": "r²SCAN", "starting_structure": "a measured one from the Crystallography Open Database"}, "ground_state": {"method": "r²SCAN", "program": "our DFT code", "energy_above_hull_meV_per_atom": 0, "magnetic_order": "none"}, "notes_on_the_results": {"notes": ["Charges from +1 to −1 were calculated, in a supercell of 96 atoms whose images lie 10.8 Å apart. There, at one mean-value k-point, away from Γ, VASP relaxed ten defect structures with PBEsol, and then, with r²SCAN, the best at each charge that the defect held. A relaxation stops, often at its first step in the second functional, once it is predicted to gain under 4 meV more in the first or 8 meV in the second, and that gain is counted. One that runs out of steps may have up to 50 meV left. The size correction (after Kumagai and Oba) uses a static permittivity of 9 to 31 by axis. Of three sites it is on the one that is lowest at a charge of +1, by 0.23 and 0.56 eV in PBEsol. Its other charges were started only there, and on another site its levels may differ.", "VASP then ran DD-RSH-CAM on two of the defect's structures and on the perfect cell, with the atoms held. Those are the states that were stable in r²SCAN or might become so, and the hybrid hasn't tested any other charge. The valence-band top is the perfect cell's highest level, moved by r²SCAN's step from its k-point to the true top, and the gap of 3.0 eV is DD-RSH-CAM's by our DFT code. These values leave out spin–orbit coupling, which narrows the ground state's gap by 0.02 eV. DD-RSH-CAM's share of exact exchange falls from 100% at short range to 19% at long range, which is the inverse of the crystal's electronic permittivity, and is half way between at 0.3 Å. Where a band edge is made of d levels whose shell isn't full, DD-RSH-CAM's gap can be far too wide: by 1 to 3 eV in the monoxides from MnO to NiO (Liu et al., 2020, J. Phys.: Condens. Matter 32, 015502). In our tests it is 0.7 eV too wide in TiO₂, whose shell is empty, and in LiCoO₂, whose cobalt has no moment, it is 6.5 eV where HSE06 gives 4.2.", "As the Fermi level rises through the gap, the defect's charge goes from +1 to 0. (+1/0) lies 2.07 eV above the valence-band top and 0.90 eV below the conduction-band bottom. No negative state was found to be stable in the gap (but no starting structure put a second electron into the first one's distortion).", "Counting from the valence-band top, the study from r²SCAN's energies, in HSE06's gap of 2.3 eV, has (+1/0) at 1.52 eV. That puts (+1/0) 0.82 eV below HSE06's conduction-band bottom. That study's energy at a charge of 0 isn't plain r²SCAN's, whose self-interaction tends to spread a carrier. The trapped electron's energy is taken from its orbital, as calculated in the same structure without that carrier.", "At a charge of +1, it has 1 Al at 2.13 Å and 2 W at 2.30 Å, where O had 1 Al at 1.88 Å and 2 W at 2.03 Å. At a charge of 0, with one unpaired electron and 73% of the atoms' spin on two W, it has 1 Al at 2.12 Å and 2 W at 2.31 Å, where O had 1 Al at 1.88 Å and 2 W at 2.03 Å.", "With self-interaction taken out, the study in r²SCAN traps an electron 0.82 eV from the conduction-band bottom, at a charge of 0. Methods can differ by half an eV or more on such a carrier, even on one structure."]}, "run_times": {"this_property": ["Our DFT code, r²SCAN DFPT permittivity and Born charges with their ground state (12 atoms, 192 k-points, 256-point k-mesh for the field's response in a reduced basis): 1.9 min on 16 vCPUs (AMD EPYC).", "Our DFT code, RPA@r²SCAN dielectric matrix at one q-point with its ground state (12 atoms, 6 k-points, 1,066 empty bands, 150 eV screening cutoff): 13 s on 16 vCPUs (AMD EPYC).", "Our DFT code, DD-RSH-CAM single point (12 atoms, 126 k-points): 53 s on 16 vCPUs (AMD EPYC).", "Our DFT code, DD-RSH-CAM's screened stand-in single point with band energies (12 atoms, 126 k-points, bands at 4 k-points): 83 s on 16 vCPUs (AMD EPYC).", "Our DFT code, r²SCAN single point (12 atoms, 80 k-points): 4 s on 4 vCPUs (AMD EPYC).", "Our DFT code, HSE06 single point with band energies (12 atoms, 126 k-points, bands at 4 k-points): 43 s on 16 vCPUs (AMD EPYC).", "Our DFT code, r²SCAN single point with band energies (12 atoms, 189 k-points, bands at 4 k-points): 7 s on 4 vCPUs (AMD EPYC).", "Our DFT code, r²SCAN DFPT Γ-point phonons, permittivity and Born charges with their ground state (12 atoms, 192 k-points, 256-point k-mesh for the field's response in a reduced basis): 5.9 min on 16 vCPUs (AMD EPYC).", "pydefect, finite-size charge corrections, 20 runs: 2 to 4 s each on 4 vCPUs (AMD EPYC), summing to 49 s.", "Its runs, timed or not, include those on the perfect crystal, and the semilocal search for the defect's structures."]}}